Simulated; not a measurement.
{"formula": "MgSiO3", "space_group": "R-3", "property": "Seebeck coefficient against doping and temperature", "of": {"carriers": "electrons"}, "method": {"name": "Boltzmann equation at a constant relaxation time, on HSE06's bands with spin–orbit coupling, as our own script fitted them to its levels and r²SCAN's", "program": "The DFT code and BoltzTraP2 26.3.1", "known_error": "In our only tests with gaps over 1 eV in r²SCAN, on three oxides and TiCoSb, whose gaps reach 2.2 eV, it fell short of all 14 measured coefficients, typically by a third."}, "notes": ["BoltzTraP2 interpolated the bands from 305 k-points that symmetry leaves distinct, and misses further points near the edges by about 2 meV.", "Each mass is that of one parabolic band with as many electrons and the same conductivity or Seebeck coefficient.", "The values without an axis are for grains of all orientations side by side.", "While one sign of carrier conducts, the coefficient depends on how the relaxation time changes with energy, and not on its length. The second set of values has scattering in proportion to the density of states, which in doped crystals missed measurements by more, nearly always falling short, and sometimes had the wrong sign.", "The highest power factor is sought among the dopings of 10¹⁷ to 10²¹ per cm³ that give the coefficient the carriers' own sign, and leave the Fermi level within 0.5 eV of the gap.", "Doping only moves the Fermi level in the static crystal's bands, which is crude at 10²¹ per cm³. Phonon drag and polarons are left out, and whether the crystal can be so doped or so heated isn't calculated.", "The remaining notes are on the crystal's structure and ground state.", "The gap in r²SCAN is typically 20 to 30% too narrow, by our tests."], "caution": "Some of these results are doubtful; see the notes after them.", "structure": {"cell": {"a": 4.731, "c": 13.562}, "sites": [["Mg", "6c", 0, 0, 0.1404], ["Si", "6c", 0, 0, 0.3422], ["O", "18f", 0.0113, 0.3807, 0.9264]], "relaxed_in": "r²SCAN", "starting_structure": "a calculated one from the Materials Project"}, "values": {"net_doping_per_cm3": [1e+18, 1e+19, 1e+20, 1e+21], "seebeck_coefficient_microvolt_per_K": {"300 K": [-375, -187, -55, null], "600 K": [-465, -270, -104, null], "900 K": [-518, -322, -143, null]}, "seebeck_coefficient_with_scattering_by_density_of_states_microvolt_per_K": {"300 K": [-327, -146, -35, null], "600 K": [-417, -225, -71, null], "900 K": [-469, -274, -103, null]}, "seebeck_coefficient_by_axis_microvolt_per_K": {"a": {"300 K": [-375, -187, -55, null], "600 K": [-465, -270, -104, null], "900 K": [-518, -322, -143, null]}, "c": {"300 K": [-374, -187, -55, null], "600 K": [-465, -270, -104, null], "900 K": [-518, -322, -143, null]}}, "conductivity_over_relaxation_time_1e18_per_ohm_m_s": {"300 K": [0.07, 0.7, 6.7, null], "600 K": [0.068, 0.68, 6.6, null], "900 K": [0.067, 0.67, 6.5, null]}, "conductivity_over_relaxation_time_by_axis_1e18_per_ohm_m_s": {"a": {"300 K": [0.071, 0.71, 6.8, null], "600 K": [0.07, 0.7, 6.7, null], "900 K": [0.068, 0.68, 6.6, null]}, "c": {"300 K": [0.067, 0.67, 6.4, null], "600 K": [0.066, 0.65, 6.3, null], "900 K": [0.064, 0.64, 6.2, null]}}, "fermi_level_above_the_conduction_band_bottom_eV": {"300 K": [-0.05, 0.03, 0.19, null], "600 K": [-0.15, -0.02, 0.18, null], "900 K": [-0.27, -0.09, 0.16, null]}, "conductivity_mass_in_electron_masses": {"300 K": [0.4, 0.41, 0.42, null], "600 K": [0.41, 0.41, 0.43, null], "900 K": [0.42, 0.42, 0.43, null]}, "seebeck_mass_in_electron_masses": {"300 K": [0.4, 0.4, 0.4, null], "600 K": [0.4, 0.4, 0.41, null], "900 K": [0.4, 0.4, 0.41, null]}, "highest_power_factor_over_relaxation_time_1e10_W_per_m_K2_s": {"300 K": 2.6, "600 K": 7.3, "900 K": 13}, "doping_at_that_power_factor_per_cm3": {"300 K": 2e+19, "600 K": 6e+19, "900 K": 1e+20}, "seebeck_coefficient_at_that_power_factor_microvolt_per_K": {"300 K": -130, "600 K": -132, "900 K": -135}, "gap_of_these_bands_eV": 8.14}, "ground_state": {"method": "r²SCAN", "program": "dft", "energy_above_hull_meV_per_atom": 109, "magnetic_order": "none"}, "notes_on_the_results": {"notes": ["The bands are r²SCAN's, corrected by a fit to HSE06's own levels at 62 k-points. Near the edges the fit misses a point that is left out of it by about 3 meV, on average.", "The bands have a gap of 8.14 eV, against a gap of 7.10 eV in r²SCAN with spin–orbit coupling.", "Within 0.3 eV of their bottom, the conduction bands have minima at Γ (one valley).", "A null Seebeck coefficient at one doping is where the Fermi level would lie over 0.5 eV beyond the gap, which wasn't calculated.", "The remaining notes are on the crystal's structure and ground state.", "The crystal lies 109 meV per atom above another structure of this formula, a measured one (COD 1548551) in space group P2_1/c."]}, "run_times": {"this_property": ["r²SCAN+SOC single point with band energies, 4 runs (10 atoms, 100 k-points): from 5 s (bands at 22 k-points) to 16 s (bands at 205 k-points) on 16 vCPUs (AMD EPYC), summing to 40 s.", "r²SCAN+SOC single point with band energies (10 atoms, 100 k-points, bands at 14 k-points): 11 s on 4 vCPUs (AMD EPYC).", "Gaussian-process model of a hybrid's correction to the bands, 3 runs: 1 to 2 s each on 4 vCPUs (Intel Xeon), summing to 5 s.", "HSE06+SOC single point with band energies, 2 runs (10 atoms, 4×4×4 k-mesh, light settings): 35 s (bands at 20 k-points) and 57 s (bands at 28 k-points) on 16 vCPUs (AMD EPYC).", "BoltzTraP2, band interpolation and Boltzmann transport (10 atoms, 8 bands, 305 irreducible k-points): 9 s on 4 vCPUs (Intel Xeon).", "BoltzTraP2, band interpolation and search for valleys (10 atoms, 8 bands, 305 irreducible k-points): 4 s on 4 vCPUs (Intel Xeon).", "Together these used 37 vCPU-minutes."]}}